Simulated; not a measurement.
{"material": "amorphous Al₆₃Zr₂₇Hf₁₀ oxide", "nominal_atomic_percent": {"Al": 23.46, "Hf": 3.72, "O": 62.76, "Zr": 10.06}, "how_its_cells_were_made": "The learned potential PET-MAD-S 1.6 cooled 6 melts of about 102 atoms (starting temperature 3600 to 4300 K) at 79 to 94 K/ps, with its pressure corrected to DFT's, to 45% of their starting temperature, and then to 300 K in a few ps. VASP, in r²SCAN+rVV10 without spin, then relaxed each glass's atoms and volume at 0 K. Springs kept the hot anions from pairing. So fast a quench leaves more disorder than a real glass has, and the composition may really crystallise or unmix.", "cells": 6, "density": {"method": "The volume that VASP's r²SCAN+rVV10 gave after the learned potential's quench.", "known_error": "It was 4% from the measured density (root mean square) in 45 oxide glasses and dense films.", "g_per_cm3": 4.75}, "thermal_conductivity": {"method": "Calculated by the harmonic theory of Allen and Feldman, in r²SCAN+rVV10 without spin, by our plane-wave PAW DFT code. That relaxed each cell's atoms again at its volume, to 0.003 eV/Å, and found its force constants by perturbation theory, at 500 eV and Γ. They were interpolated to 4×4×4 wavevectors, with the long-ranged forces of the Born charges. A mode's diffusivity sums its couplings to the others by the heat flux, and we gave that sum's delta function a Gaussian's standard deviation of 1.3 to 1.4 meV, which is four spacings of the lower half of the modes. The modes have Bose–Einstein statistics, and the structure is frozen at every temperature. Anharmonicity, the long free paths of sound waves, any electrons' heat and a film's interfaces are left out.", "known_error": "It usually reads low, and it failed its check on films. For about 55 bulk oxide glasses at room temperature, it gave a median 0.8 of the measured value, and 0.65 to 1.1 for eight in ten. About a quarter of those were measured as diffusivities, which we multiplied by our own heat capacities. For 19 oxide and nitride films the median was 0.8 too, but that range was 0.5 to 1.6, and it predicted the changes between one laboratory's films no better than assuming none. In–Zn and In–Ga–Zn oxides read 0.45 to 0.75, and no oxide of Hf or Zr could be checked. Other temperatures are nearly unchecked, and the cold values can be much lower still, as Si₃N₄'s was at 100 K.", "numerical_tests": "In tests on three to fourteen oxide cells each, other k-points, a higher cutoff or HSE06 moved the value at 300 K by under 2%. Twice the atoms moved Al₂O₃'s by 2%, and SiO₂'s by −1 ± 8%. VASP's force constants, with our own sum, agreed within 3% in two cells.", "at_300_k_w_per_m_k": 1.12, "its_standard_error_over_the_cells": 0.02, "by_cell_at_300_k_w_per_m_k": {"1": 1.16, "2": 1.1, "3": 1.1, "4": 1.1, "5": 1.19, "6": 1.11}, "thermal_diffusivity_at_300_k_mm2_per_s": 0.443, "by_temperature_w_per_m_k": {"100 K": 0.448, "150 K": 0.69, "200 K": 0.879, "250 K": 1.02, "300 K": 1.12, "400 K": 1.26, "500 K": 1.33, "600 K": 1.38}}, "minimum_thermal_conductivity": {"method": "Cahill and Pohl's formula, for comparison, with the speeds of sound from Voigt's averages of VASP's r²SCAN+rVV10 elastic constants. For those a learned potential proposed how the ions follow a strain.", "known_error": "For about 75 oxides and nitrides, the value at 300 K was a median 1.0 times the measured one, and 0.7 to 1.6 for eight in ten. Such cells' Young's moduli average about a fifth under the measured ones, so the speeds are probably a tenth low.", "longitudinal_and_transverse_speeds_km_per_s": [6.65, 3.57], "at_300_k_w_per_m_k": 1.2, "at_high_temperature_w_per_m_k": 1.5}, "thermodynamics": {"method": "Our harmonic sums over the same r²SCAN+rVV10 modes of our DFT code, at constant volume.", "known_error": "They weren't checked against measurements. They leave out anharmonicity, expansion, the glass transition and the configurational entropy.", "heat_capacity_j_per_g_k": {"100 K": 0.173, "150 K": 0.291, "200 K": 0.392, "250 K": 0.472, "300 K": 0.533, "400 K": 0.616, "500 K": 0.664, "600 K": 0.694}, "vibrational_entropy_at_300_k_j_per_k_and_mole_of_atoms": 15.4, "zero_point_energy_mev_per_atom": 81.9}, "vibrations": {"method": "Our sums over the same harmonic r²SCAN+rVV10 modes and Allen–Feldman diffusivities of our DFT code, with the cells pooled. A participation ratio is 1 where all atoms share a mode's energy equally.", "known_error": "They weren't checked against measurements. In four cells of various glasses, VASP's wavenumbers agreed within about 5 cm⁻¹ (root mean square). So small a cell describes the lowest band poorly, and overstates a localised mode's participation ratio.", "columns": ["per cent of the modes", "their mean diffusivity in mm²/s", "per cent of the conductivity at 300 K", "their mean participation ratio at Γ", "per cent of the infrared intensity at Γ, by the Born charges of every cell"], "by_wavenumber_per_cm": {"0 to 50": [0.7, 1.392, 3.2, 0.12, 0.1], "50 to 100": [3.5, 0.708, 8.1, 0.17, 0.6], "100 to 150": [6.1, 0.54, 10.4, 0.25, 1.2], "150 to 200": [6.9, 0.501, 10.7, 0.38, 2.6], "200 to 250": [7.4, 0.487, 10.8, 0.44, 4.0], "250 to 300": [7.8, 0.465, 10.4, 0.46, 6.2], "300 to 350": [7.6, 0.443, 9.0, 0.48, 6.6], "350 to 400": [7.3, 0.427, 7.9, 0.46, 7.6], "400 to 450": [7.0, 0.402, 6.6, 0.43, 8.0], "450 to 500": [6.9, 0.384, 5.7, 0.42, 10.6], "500 to 550": [6.6, 0.358, 4.7, 0.4, 10.2], "550 to 600": [5.9, 0.324, 3.4, 0.37, 8.1], "600 to 650": [5.1, 0.287, 2.4, 0.34, 8.5], "650 to 700": [4.6, 0.293, 2.0, 0.3, 7.2], "700 to 750": [4.5, 0.285, 1.7, 0.3, 5.9], "750 to 800": [3.9, 0.283, 1.3, 0.24, 4.5], "800 to 850": [3.8, 0.266, 1.0, 0.2, 3.5], "850 to 900": [2.7, 0.242, 0.6, 0.14, 2.7], "900 to 950": [1.5, 0.204, 0.2, 0.08, 1.6], "950 to 1000": [0.2, 0.093, 0.0, 0.04, 0.2]}}, "dielectric_response": {"method": "Perturbation theory in r²SCAN+rVV10 by our DFT code, on a shifted 2×2×2 mesh, with the ions' part from the harmonic modes at Γ. One soft mode can dominate that part in a cell, so these are medians over every cell.", "known_error": "These weren't themselves checked against measurements. In 356 oxide cells both constants were a median 2% above those of a method in VASP, whose static constant erred by about 25% against measured oxides. That one was 1.6 to 1.8 times too high for five of nine films with much La or Zr, and only 0.4 to 0.6 of the four highest measured constants, those of Nb₂O₅, SrTa₂O₆, LaLuO₃ and a bismuth borate.", "electronic_dielectric_constant": 3.61, "static_dielectric_constant": 13.9, "mean_born_charges_e": {"Al": 2.92, "Hf": 4.79, "O": -2.15, "Zr": 4.82}}, "run_times": ["r²SCAN+rVV10 relaxation, perturbation theory with a field and Allen–Feldman sums in our DFT code, 6 runs (102 atoms): 432 to 577 s each on 16 vCPUs (AMD EPYC)."]}